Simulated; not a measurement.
{"material": "AlN with Zn on 16.7% of the cation sites and Hf on 16.7% of the cation sites, as a (0001) film at -1% biaxial strain", "wanted": "its permittivity, stiffness and piezoelectric constants", "series": ["AlN with 8 X on cation sites and 8 Hf on cation sites, in a cell of 48 formula units, as a film at -1% strain: the element X changes", "AlN with 8 Zn on cation sites and 8 X on cation sites, in a cell of 48 formula units, as a film at -1% strain: the element X changes", "AlN with n Zn on cation sites and n Hf on cation sites, in a cell of 48 formula units, as a film at -1% strain: the number n changes", "AlN with 8 Zn on cation sites and 8 Hf on cation sites, in a cell of 48 formula units, as a film: the strain changes"], "method": "Plane-wave PAW DFT in our DFT code, at 0 K, in a neutral periodic cell of 48 formula units, Al32Zn8Hf8N48, with a smooth cutoff centred at 570 eV (510 in HSE06). Structures were searched with the learned potential PET-MAD, and relaxed on the forces of r²SCAN+rVV10. The cations are in one fixed quasi-random arrangement. The film is a bulk cell with no surfaces, whose plane is held at this strain from the same composition's stress-free wurtzite phase (positive is tensile). Its height is free. Values in r²SCAN, PBEsol and LDA are each relaxed again in that functional, on its own lattice. Gaps are between the last filled and the first empty level on four k-points that include Γ, after a search for lower electronic states, and HSE06's are on the r²SCAN+rVV10 structures. Optical permittivities and Born charges are by perturbation theory, on k-points that our DFT code refines. The ions' harmonic response, the stiffness and the Berry phases are by finite differences on the k-point (¼, ¼, ¼).", "definitions": "Permittivities are relative and at fixed strain, stiffnesses are at fixed field, and piezoelectric constants are the proper ones. All are those of one domain, with no part from moving walls, hopping defects or a change of phase. Axis 3 is c, from a cation to the anion that it bonds along c, and the tensors are averaged about it. d33f = e33/C33 and e31f = e31 − e33·C13/C33 are a clamped film's, kt² = e33²/(e33² + ε₀·ε33·C33), and the sound speed is the longitudinal one at open circuit. Stiffnesses are the slopes of the stress in the strained state, and C13 is that of σ3. The effective polar frequency is that at which one vibration with all the Born charges' strength would give the ions' part of the permittivity. The shifts are means along axis 3, for a field or a strain along it, and linearity is tested only there. Coordinations are Hoppe's effective ones.", "known_errors": ["Mean errors of r²SCAN+rVV10 against measurements at room temperature, with marks that were set beforehand: undoped wurtzites' stiffness, 5% on 15 values (mark 10%); undoped wurtzites' piezoelectric constants, 17% on 6 values (mark 20%); undoped wurtzites' static permittivity, 8% on 5 values (mark 15%); AlScN's stiffness, 5% on 14 values (mark 10%) and 8% on 6 changes with doping (mark 50%); AlScN's piezoelectric constants e, 10% on 11 values (mark 20%) and 22% on 2 changes with doping (mark 50%); AlScN's piezoelectric constants d, 13% on 7 values (mark 30%); d33 in wurtzite alloys other than AlScN, 57% on 4 values (mark 30%), which misses; their gain in d33, 37% on 6 changes with doping (mark 50%); AlN alloys' coupling, 36% on 7 values (mark 30%) and 65% on 2 changes with doping (mark 50%), which misses; AlN alloys' sound speed, 6% on 5 values (mark 7%) and 20% on 3 changes with doping (mark 50%); AlN alloys' static permittivity, 19% on 8 values (mark 20%); wurtzites' optical permittivity, 12% on 11 values (mark 10%) and 37% on 5 changes with doping (mark 50%), which misses.", "For AlN and its alloys alone, the sizes were off by these amounts: static permittivity −35 to +15% (9 values); constants e −13 to +24% (14 values); constants d −22 to +28% (9 values); coupling −4 to +94% (7 values); stiffness −16 to +14% (19 values); optical permittivity −6 to −3% (3 values).", "Most alloys' measured values are films' or resonators', and laboratories differ by up to about half, so that error may not all be the method's. Strained films, GaN's piezoelectric constants and hosts other than AlN, GaN and ZnO weren't checked against measurements.", "Against denser k-meshes, in three alloys, the semilocal permittivities, stiffnesses and e33 moved by 0.2% at most, and the shears' e by under 2%.", "In 8 polar cells VASP, along our DFT code's patterns of shifts, differed on average by 12.6% in the ions' part of ε33, 1.2% in e33 and 0.3% in C33.", "In 12 nitride alloys, the standard deviation between two or three quasi-random arrangements was 0 to 8% in e33, 1 to 12% in d33f and 0 to 5% in ε33."], "phases": {"wurtzite": {"static_permittivity_33": {"r²SCAN+rVV10": 12.44, "r²SCAN": 12.48, "PBEsol": 13.36, "LDA": 13.08}, "static_permittivity_11": {"r²SCAN+rVV10": 9.36, "r²SCAN": 9.38, "PBEsol": 9.98, "LDA": 9.78}, "optical_permittivity_33": {"r²SCAN+rVV10": 5.28, "r²SCAN": 5.25, "PBEsol": 5.81, "LDA": 5.73}, "optical_permittivity_11": {"r²SCAN+rVV10": 5.05, "r²SCAN": 5.03, "PBEsol": 5.54, "LDA": 5.47}, "e33_C_per_m2": {"r²SCAN+rVV10": 1.86, "r²SCAN": 1.77, "PBEsol": 1.95, "LDA": 2.04}, "e31_C_per_m2": {"r²SCAN+rVV10": -0.7, "r²SCAN": -0.68, "PBEsol": -0.72, "LDA": -0.74}, "e15_C_per_m2": {"r²SCAN+rVV10": -0.38, "r²SCAN": -0.36, "PBEsol": -0.39, "LDA": -0.41}, "d33f_pm_per_V": {"r²SCAN+rVV10": 6.41, "r²SCAN": 6.15, "PBEsol": 7.3, "LDA": 7.28}, "e31f_C_per_m2": {"r²SCAN+rVV10": -1.51, "r²SCAN": -1.43, "PBEsol": -1.62, "LDA": -1.71}, "thickness_coupling_kt2_percent": {"r²SCAN+rVV10": 9.7, "r²SCAN": 9.0, "PBEsol": 10.7, "LDA": 11.4}, "C33_GPa": {"r²SCAN+rVV10": 290, "r²SCAN": 289, "PBEsol": 267, "LDA": 281}, "C11_GPa": {"r²SCAN+rVV10": 331, "r²SCAN": 330, "PBEsol": 310, "LDA": 326}, "C12_GPa": {"r²SCAN+rVV10": 153, "r²SCAN": 149, "PBEsol": 147, "LDA": 156}, "C13_GPa": {"r²SCAN+rVV10": 126, "r²SCAN": 123, "PBEsol": 124, "LDA": 133}, "C44_GPa": {"r²SCAN+rVV10": 90, "r²SCAN": 90, "PBEsol": 82, "LDA": 85}, "sound_speed_along_c_km_per_s": {"r²SCAN+rVV10": 7.71, "r²SCAN": 7.69, "PBEsol": 7.46, "LDA": 7.58}, "gap_eV": {"r²SCAN+rVV10": 2.31, "r²SCAN": 2.34, "PBEsol": 1.94, "LDA": 1.9, "HSE06": 3.1}, "lattice_constants_A": {"r²SCAN+rVV10": [3.181, 5.1], "r²SCAN": [3.186, 5.111], "PBEsol": [3.187, 5.103], "LDA": [3.161, 5.058]}, "what_explains_them_in_r²SCAN+rVV10": {"c_over_a": 1.603, "mean_u": 0.3827, "least_and_most_buckling_of_a_column_A": [0.38, 0.7], "volume_per_cation_site_A3": 22.35, "density_g_per_cm3": 5.396, "by_element": {"Al": {"coordination": 3.9, "bond_A": 1.89, "bader_charge_e": 2.5, "born_charge_11_33_e": [2.63, 2.75], "shift_against_N_pm_per_MV_per_cm": 0.24, "shift_against_N_pm_per_percent_of_strain": 0.85}, "Zn": {"coordination": 3.9, "bond_A": 2.026, "bader_charge_e": 1.09, "born_charge_11_33_e": [1.81, 1.95], "shift_against_N_pm_per_MV_per_cm": 0.32, "shift_against_N_pm_per_percent_of_strain": 0.92}, "Hf": {"coordination": 4.0, "bond_A": 2.035, "bader_charge_e": 2.32, "born_charge_11_33_e": [3.64, 4.02], "shift_against_N_pm_per_MV_per_cm": 0.47, "shift_against_N_pm_per_percent_of_strain": 2.46}, "N": {"coordination": 3.8, "bond_A": 1.927, "bader_charge_e": -2.23, "born_charge_11_33_e": [-2.66, -2.83]}}, "mean_stress_in_the_plane_GPa": -3.6, "effective_polar_frequency_11_33_per_cm": [602, 495], "ions'_part_of_the_permittivity_33": {"linear": 7.16, "between fields of ±1 MV/cm": 7.15}, "with_the_ions_clamped": {"e33_C_per_m2": -0.65, "C33_GPa": 433}, "ions'_part_of_e33_C_per_m2": {"linear": 2.51, "between strains of ±0.5%": 2.51}}}}, "changes": {"from": "AlN with Zn on 16.7% of the cation sites and Hf on 16.7% of the cation sites, as a (0001) film at 0% biaxial strain", "the wurtzite phase's static permittivity along c": {"r²SCAN+rVV10": -0.47, "r²SCAN": -0.5, "PBEsol": -0.56, "LDA": -0.52, "methods_agree_on_the_sign": "yes"}, "the wurtzite phase's e33, in C/m²": {"r²SCAN+rVV10": -0.25, "r²SCAN": -0.26, "PBEsol": -0.27, "LDA": -0.28, "methods_agree_on_the_sign": "yes"}, "the wurtzite phase's d33 with its plane clamped, in pm/V": {"r²SCAN+rVV10": -1.54, "r²SCAN": -1.5, "PBEsol": -1.82, "LDA": -1.8, "methods_agree_on_the_sign": "yes"}, "the wurtzite phase's thickness coupling kt², in %": {"r²SCAN+rVV10": -3.1, "r²SCAN": -2.9, "PBEsol": -3.4, "LDA": -3.5, "methods_agree_on_the_sign": "yes"}, "the wurtzite phase's C33, in GPa": {"r²SCAN+rVV10": 24, "r²SCAN": 24, "PBEsol": 24, "LDA": 25, "methods_agree_on_the_sign": "yes"}}, "r²SCAN+rVV10_structure_of_the_wurtzite_phase": {"cell_A": [[9.544, 0.0, 0.0], [0.0, 11.021, 0.0], [0.0, 0.0, 10.2]], "fractional_positions": {"Al": "0.9929 0.0091 0.9986; 0.1653 0.2421 0.0004; 0.0023 0.1620 0.2495; 0.9941 0.0065 0.5014; 0.1622 0.2465 0.5034; 0.9988 0.1687 0.7492; 0.1673 0.4094 0.7485; 0.9990 0.6751 0.2597; 0.1624 0.9294 0.2499; 0.9970 0.4978 0.5150; 0.9875 0.6675 0.7478; 0.1637 0.9339 0.7525; 0.3293 0.1652 0.2544; 0.5032 0.4038 0.2505; 0.5050 0.2433 0.5030; 0.3369 0.4922 0.0014; 0.5057 0.7544 0.9904; 0.5017 0.9279 0.2553; 0.5110 0.7575 0.5069; 0.4992 0.9169 0.7478; 0.8312 0.2400 0.9931; 0.6677 0.1578 0.2548; 0.6685 0.9983 0.5002; 0.8332 0.2444 0.5062; 0.6685 0.1607 0.7426; 0.8268 0.4114 0.7471; 0.6604 0.4998 0.9903; 0.8352 0.9249 0.2545; 0.6713 0.4992 0.5113; 0.8319 0.7558 0.5054; 0.6679 0.6684 0.7522; 0.8332 0.9207 0.7501", "Zn": "0.1669 0.4057 0.2547; 0.3402 0.9989 0.0036; 0.3394 0.0077 0.4998; 0.3322 0.1612 0.7426; 0.5029 0.4117 0.7470; 0.3411 0.6676 0.7568; 0.6674 0.9919 0.9996; 0.8234 0.7622 0.9995", "Hf": "0.9988 0.4948 0.9910; 0.1578 0.7625 0.9801; 0.1715 0.7614 0.5148; 0.5010 0.2424 0.9919; 0.3325 0.6693 0.2275; 0.3370 0.4929 0.4984; 0.8372 0.4090 0.2540; 0.6706 0.6703 0.2453", "N": "0.9970 0.0029 0.1880; 0.1630 0.2385 0.1861; 0.9960 0.1687 0.4368; 0.1518 0.4145 0.4513; 0.9969 0.0060 0.6862; 0.1531 0.2528 0.6857; 0.9982 0.1726 0.9376; 0.1783 0.4087 0.9379; 0.9984 0.5152 0.1921; 0.1513 0.7618 0.1907; 0.9970 0.6635 0.4491; 0.1498 0.9236 0.4338; 0.9968 0.4989 0.7030; 0.1528 0.7589 0.7165; 0.9883 0.6637 0.9302; 0.1549 0.9366 0.9355; 0.3329 0.0003 0.2071; 0.5038 0.2419 0.1980; 0.3322 0.1854 0.4375; 0.5207 0.4102 0.4361; 0.3320 0.9848 0.6904; 0.5116 0.2425 0.6839; 0.3225 0.1685 0.9417; 0.4987 0.4219 0.9472; 0.3449 0.4883 0.1927; 0.5049 0.7666 0.1812; 0.3463 0.6739 0.4344; 0.5140 0.9113 0.4371; 0.3219 0.4981 0.6917; 0.5106 0.7512 0.6883; 0.3382 0.6611 0.9746; 0.4992 0.9071 0.9295; 0.6691 0.9990 0.2019; 0.8331 0.2372 0.1840; 0.6717 0.1647 0.4405; 0.8349 0.4152 0.4541; 0.6683 0.9974 0.6854; 0.8334 0.2489 0.6897; 0.6777 0.1639 0.9263; 0.8190 0.4072 0.9395; 0.6620 0.4912 0.1830; 0.8442 0.7601 0.2041; 0.6709 0.6642 0.4465; 0.8356 0.9176 0.4429; 0.6778 0.5071 0.6917; 0.8311 0.7533 0.6896; 0.6597 0.6609 0.9415; 0.8457 0.9239 0.9310"}}, "run_times": ["one phase's search with PET-MAD, and its r²SCAN+rVV10 relaxations in our DFT code (96 atoms): 194 s on 4 vCPUs (AMD EPYC).", "one phase's search with PET-MAD, and its r²SCAN+rVV10 relaxations in our DFT code (96 atoms): 160 s on 8 vCPUs (AMD EPYC).", "one phase's r²SCAN+rVV10 relaxations in our DFT code as a clamped film, with starts and steps from PET-MAD (96 atoms): 390 s on 8 vCPUs (Intel Xeon).", "r²SCAN+rVV10 relaxations and responses to fields and strains, for 1 phase, in our DFT code (96 atoms): 1,428 s on 16 vCPUs (Intel Xeon).", "the phases relaxed again in r²SCAN, in our DFT code, with steps from PET-MAD (96 atoms): 92 s on 8 vCPUs (Intel Xeon).", "r²SCAN relaxations and responses to fields and strains, for 1 phase, in our DFT code (96 atoms): 584 s on 16 vCPUs (Intel Xeon).", "the phases relaxed again in PBEsol, in our DFT code, with steps from PET-MAD (96 atoms): 116 s on 8 vCPUs (Intel Xeon).", "PBEsol relaxations and responses to fields and strains, for 1 phase, in our DFT code (96 atoms): 562 s on 16 vCPUs (AMD EPYC).", "the phases relaxed again in LDA, in our DFT code, with steps from PET-MAD (96 atoms): 65 s on 8 vCPUs (AMD EPYC).", "LDA relaxations and responses to fields and strains, for 1 phase, in our DFT code (96 atoms): 1,081 s on 16 vCPUs (Intel Xeon).", "HSE06 single points in our DFT code, with a search for lower electronic states (96 atoms): 198 s on 16 vCPUs (Intel Xeon)."]}